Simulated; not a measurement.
{"formula": "SrRuGe3", "space_group": "I4mm", "property": "optical response and colour of a metal", "method": {"name": "r²SCAN", "program": "dft", "known_error": "In our tests on 21 metals, its reflectance near 633 nm missed the measured one by 4 percentage points in the median, but by 19 to 28 in copper, TiN and AuAl₂, and in an earlier test by 38 in VN."}, "notes": ["The spectrum is that of independent particles, without local fields or spin–orbit coupling. The free electrons' damping isn't calculated, but taken as 0.1 eV. The transitions between bands are smeared by 0.1 eV, and their lifetimes, which would smooth peaks and dips, are left out.", "A reflectance is a flat surface's at normal incidence, and the colour is that of its mirror reflection in daylight. They and ε are means over polarisations. The film is free-standing and has that mean ε, and the sunlight is AM1.5G. The sphere is far smaller than the wavelength, and a value for a range is a mean over photon energy. The dip is the lowest clear local minimum from 390 to 750 nm, and its place is only rough.", "The lowest plasmon is taken as the first energy at which ε₁ rises through zero with an ε₂ under 2, or under 5 if that zero is sharp. The strongest peak of energy loss can lie far higher. Over 8 eV ε₁ often grazes zero, so the plasmon can be many eV wide, and another zero could have counted. Its energy hasn't been tested against measurement."], "values": {"unscreened_plasma_energy_of_free_electrons_eV": 3.99, "least_unscreened_plasma_energy_over_polarisations_eV": 3.79, "polarisation_of_plasmon_and_onset": "none, as they are those of the mean ε", "lowest_plasmon_eV": 15.52, "interband_onset_eV": null, "reflectance_percent": {"450 nm": 42, "550 nm": 57, "633 nm": 62, "650 nm": 63}, "permittivity_at_633_nm": {"ε1": -7.4, "ε2": 17}, "dip_in_reflectance": {"wavelength_nm": 440, "reflectance_percent": 42}, "interband_ε2": {"0.5 eV": 61, "0.75 eV": 43, "1 eV": 28, "1.25 eV": 35, "1.5 eV": 37, "2 eV": 16, "3 eV": 12, "5 eV": 9.4}, "plasmonic_quality_−ε1/ε2_at_633_nm": 0.43, "colour_CIELAB": {"L*": 80, "a*": 2, "b*": 13, "C*": 13}, "sunlight_absorbed_by_an_opaque_piece_percent": 40, "daylight_through_a_10_nm_film_percent": 31, "width_of_hyperbolic_range_eV": 0.0, "absorption_of_a_small_sphere_in_water_um2_per_um3": {"400 to 700 nm": 20, "700 to 1350 nm": 4.4}, "mean_interband_ε2_from_800_to_2500_nm": 38}, "structure": {"cell": {"a": 4.47, "c": 10.153}, "sites": [["Sr", "2a", 0, 0, 0], ["Ru", "2a", 0, 0, 0.3484], ["Ge", "2a", 0, 0, 0.5829], ["Ge", "4b", 0, 0.5, 0.2464]], "relaxed_in": "r²SCAN", "starting_structure": "a calculated one from the Alexandria database"}, "ground_state": {"method": "r²SCAN", "program": "dft", "energy_above_hull_meV_per_atom": 63, "magnetic_order": "none"}, "notes_on_the_results": {"notes": ["The free electrons' plasma energy is 3.99 eV (4.1 across c and 3.8 along c). The mean ε₁ first rises through zero at 1.02 eV, but with an ε₂ of 30 that is too damped to count as a plasmon. The lowest zero that is sharp, or has little loss, is the plasmon at 15.52 eV.", "The mean ε₂ of the transitions between bands is already over 1 at 0.3 eV, the lowest energy that is looked at, so no onset is given. A clear window, in which it stays under 1 just above the plasmon, is looked for only where the plasmon lies under 5 eV.", "At 633 nm, depending on the polarisation, it reflects 64% across c and 58% along c, a contrast of 6 points.", "The absorption of a small sphere of it in water has no strong, clear peak between 0.5 and 5 eV, but rises to 56 μm² per μm³ by 5 eV. The sphere's plasmon needs ε₁ near −3.5 and a small ε₂.", "From 4.15 eV to 5.01 eV, ε₁ is negative for one polarisation and positive for another, and that is the widest of several such stretches. But to count as hyperbolic it has to be larger in size than ε₂ in both, and no such range is 0.05 eV wide. Within that stretch it comes nearest at 4.69 eV, where ε is −1.6 + 9.9i across c and 1.9 + 11i along c."]}, "run_times": {"this_property": ["r²SCAN single point with independent-particle optics (5 atoms, 600 k-points, 75 bands, k·p interpolation between the k-points): 40 s on 4 vCPUs (AMD EPYC)."]}}